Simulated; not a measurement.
{"formula": "Ba3SrSb2O9", "space_group": "P-1", "property": "Seebeck coefficient against doping and temperature", "of": {"carriers": "holes"}, "method": {"name": "Boltzmann equation at a constant relaxation time, on HSE06's bands with spin–orbit coupling, as our own script fitted them to its levels and r²SCAN's", "program": "The DFT code and BoltzTraP2 26.3.1", "known_error": "In our only tests with gaps over 1 eV in r²SCAN, on three oxides and TiCoSb, whose gaps reach 2.2 eV, it fell short of all 14 measured coefficients, typically by a third. Our checks add no k-points between the lines that a note describes, so a value can occasionally be off by several times what they show, above all where many bands cross near an edge, as in a supercell."}, "notes": ["Each mass is that of one parabolic band with as many holes and the same conductivity or Seebeck coefficient.", "The values without an axis are for grains of all orientations side by side. In so low a symmetry the axes are the conductivity's principal ones, which are found anew at each doping and temperature.", "While one sign of carrier conducts, the coefficient depends on how the relaxation time changes with energy, and not on its length. The second set of values has scattering in proportion to the density of states, which in doped crystals missed measurements by more, nearly always falling short, and sometimes had the wrong sign.", "Doping only moves the Fermi level in the static crystal's bands, which is crude at 10²¹ per cm³. Phonon drag and polarons are left out, and whether the crystal can be so doped or so heated isn't calculated.", "The remaining notes are on the crystal's structure and ground state.", "The gap in r²SCAN is typically 20 to 30% too narrow, by our tests."], "caution": "Some of these results are doubtful; see the notes after them.", "values": {"net_doping_per_cm3": [1e+18, 1e+19, 1e+20, 1e+21], "seebeck_coefficient_microvolt_per_K": {"300 K": [716, 518, 321, 133], "600 K": [786, 587, 389, 193], "900 K": [832, 634, 435, 240]}, "seebeck_coefficient_with_scattering_by_density_of_states_microvolt_per_K": {"300 K": [644, 446, 250, 72], "600 K": [744, 546, 348, 158], "900 K": [798, 600, 402, 209]}, "seebeck_coefficient_by_axis_microvolt_per_K": {"best conducting": {"300 K": [707, 509, 312, 124], "600 K": [773, 575, 376, 179], "900 K": [815, 617, 419, 222]}, "second": {"300 K": [733, 535, 338, 146], "600 K": [794, 596, 397, 200], "900 K": [835, 637, 439, 242]}, "third": {"300 K": [null, null, null, null], "600 K": [null, null, null, null], "900 K": [null, null, null, null]}}, "conductivity_over_relaxation_time_1e18_per_ohm_m_s": {"300 K": [0.004, 0.04, 0.39, 3.1], "600 K": [0.0021, 0.021, 0.2, 1.8], "900 K": [0.0015, 0.014, 0.14, 1.3]}, "conductivity_over_relaxation_time_by_axis_1e18_per_ohm_m_s": {"best conducting": {"300 K": [0.0072, 0.071, 0.69, 5.3], "600 K": [0.0034, 0.034, 0.34, 2.9], "900 K": [0.0022, 0.022, 0.22, 2.0]}, "second": {"300 K": [0.0034, 0.034, 0.33, 2.8], "600 K": [0.0019, 0.019, 0.19, 1.7], "900 K": [0.0014, 0.014, 0.14, 1.3]}, "third": {"300 K": [null, null, null, null], "600 K": [null, null, null, null], "900 K": [null, null, null, null]}}, "fermi_level_below_the_valence_band_top_eV": {"300 K": [-0.16, -0.1, -0.04, 0.03], "600 K": [-0.38, -0.26, -0.14, -0.02], "900 K": [-0.62, -0.44, -0.27, -0.08]}, "conductivity_mass_in_electron_masses": {"300 K": [7.1, 7.1, 7.3, 9.2], "600 K": [14, 14, 14, 16], "900 K": [19, 19, 20, 21]}, "seebeck_mass_in_electron_masses": {"300 K": [5.6, 5.6, 5.6, 5.1], "600 K": [4.8, 4.8, 4.8, 4.5], "900 K": [4.6, 4.6, 4.6, 4.5]}, "highest_power_factor_over_relaxation_time_1e10_W_per_m_K2_s": {"300 K": 6.1, "600 K": 6.7, "900 K": 7.6}, "doping_at_that_power_factor_per_cm3": {"300 K": 5e+20, "600 K": 1e+21, "900 K": 1e+21}, "seebeck_coefficient_at_that_power_factor_microvolt_per_K": {"300 K": 185, "600 K": 196, "900 K": 240}, "gap_of_these_bands_eV": 5.13}, "structure": {"cell": {"a": 6.114, "b": 6.118, "c": 15.173, "alpha": 90.17, "beta": 91.99, "gamma": 119.79}, "sites": [["Ba", "2i", 0.0115, 1.005, 0.2498], ["Ba", "2i", 0.3087, 0.6465, 0.9067], ["Ba", "2i", 0.3567, 0.6781, 0.5976], ["Sr", "1a", 0, 0, 0], ["Sr", "1b", 0, 0, 0.5], ["Sb", "2i", 0.3087, 0.6493, 0.344], ["Sb", "2i", 0.3591, 0.6874, 0.1562], ["O", "2i", 0.0542, 0.5641, 0.2346], ["O", "2i", 0.0815, 0.327, 0.3939], ["O", "2i", 0.1761, 0.8421, 0.3981], ["O", "2i", 0.1774, 0.3999, 0.0767], ["O", "2i", 0.2756, 0.908, 0.0906], ["O", "2i", 0.3131, 0.1996, 0.891], ["O", "2i", 0.4151, 0.2602, 0.5713], ["O", "2i", 0.4378, 0.486, 0.2544], ["O", "2i", 0.5151, 0.9468, 0.2612]], "relaxed_in": "r²SCAN", "starting_structure": "a measured one from the Crystallography Open Database"}, "ground_state": {"method": "r²SCAN", "program": "dft", "energy_above_hull_meV_per_atom": 0, "magnetic_order": "none"}, "notes_on_the_results": {"notes": ["The holes are so heavy that they may hop rather than move in bands, which the calculation assumes.", "The bands are r²SCAN's, corrected by a fit to HSE06's own levels at 35 k-points. Near the edges the fit misses a point that is left out of it by about 3 meV, on average.", "The bands have a gap of 5.13 eV, against a gap of 4.15 eV in r²SCAN with spin–orbit coupling.", "The sums count the calculated bands' states within 1.2 eV of the band edges, with BoltzTraP2's limit on the Fermi function's argument (fd._FD_XMAX) set to 60. For the second set, our script finds the mean squared velocity at each energy in bins of 0.005 meV, on up to eight randomly shifted k-meshes.", "BoltzTraP2 interpolated the bands from 868 k-points that symmetry leaves distinct, and misses further points near the edges by about 2 meV. The crystal's lattice planes lie up to 15.2 Å apart, so each k-point near a band edge was put on a line of 16 across the zone, at right angles to those planes. As a check, the sums were repeated with lines of half as many, and with a Fourier series that is smoother from one line to the next, each time with other random shifts. That changes the given tables of Seebeck coefficients and conductivities by 4% or less, with a coefficient's size taken as at least 86 μV/K and at most 500. Any that it changes by over 5%, or doesn't give, is null, as is an axis's coefficient wherever its conductivity is. So is any mass or power factor that rests on one, or itself changes by over 10%, or whose best doping isn't settled.", "The highest power factor is sought among the dopings of 10¹⁷ to 10²¹ per cm³ that give the coefficient the carriers' own sign, and leave the Fermi level within 0.5 eV of the gap. At 900 K it is still rising at one of those limits."]}, "run_times": {"this_property": ["r²SCAN+SOC single point with band energies, 7 runs (30 atoms, 24 k-points): from 26 s (bands at 5 k-points) to 78 s (bands at 50 k-points) on 16 vCPUs (AMD EPYC), summing to 6.5 min.", "Gaussian-process model of a hybrid's correction to the bands, 3 runs: 1 to 2 s each on 4 vCPUs (AMD EPYC), summing to 5 s.", "HSE06+SOC single point with band energies, 5 runs (30 atoms, 9 k-points, bands at 6 k-points, light settings): 88 s to 1.9 min each on 32 vCPUs (AMD EPYC), summing to 8.4 min.", "r²SCAN+SOC single point with band energies, 11 runs (30 atoms, 24 k-points): from 2.4 min to 5.4 min (both of those: bands at 63 k-points) on 16 vCPUs (Intel Xeon), summing to 43 min.", "BoltzTraP2, band interpolation and Boltzmann transport, 3 runs (30 atoms, 30 bands): from 35 s (436 irreducible k-points) to 90 s (868 irreducible k-points) on 4 vCPUs (AMD EPYC), summing to 3.4 min.", "Together these used 18 vCPU-hours."]}}